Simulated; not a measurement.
{"formula": "CaRh4Sb2", "space_group": "P4_2/mnm", "property": "relaxed structure and formation energy", "method": {"name": "r²SCAN", "program": "dft", "known_error": "On compounds other than oxides and halides in our tests, it missed measured formation enthalpies by 0.06 eV per atom and volumes by 1.6% on average. Its competing phases and elements may have used any of our builds. Put on one zero, their energies agreed within 0.13 meV per atom in nine of ten, but about one magnetic run in fifty ended in another state."}, "notes": ["A learned potential took the relaxation's first steps, and DFT finished it. No distortion of lower symmetry was looked for, except any that an order of spins or orbitals brings, so the crystal may be unstable against one.", "The values with spin–orbit coupling rest on a further run, with no atom moved. All the others leave it out.", "The hull is built from a list of measured and predicted phases of these elements, in the same method. Most of those were relaxed by a learned potential and then loosely by DFT, which in a few left the potential's cell as it was.", "In our tests the cohesive energies of 22 transition metals missed by 0.4 eV per atom on average, and a compound carries its elements' errors in proportion.", "The states at the Fermi level are averaged over about 0.1 eV.", "The formation energy is relative to fcc Ca, fcc Rh and rhombohedral Sb.", "Our list of phases has no other structure of this formula, so none was compared."], "values": {"formation_energy_eV_per_atom": -0.564, "energy_above_hull_meV_per_atom": 40, "cohesive_energy_eV_per_atom": 4.7, "band_gap_eV": 0.0, "states_at_fermi_level_per_eV_per_atom": 0.59, "unenhanced_sommerfeld_coefficient_mJ_per_K2_per_mol_of_atoms": 1.4, "density_g_per_cm3": 8.95, "volume_Å3_per_atom": 18.43, "magnetic_order": "none", "formation_energy_with_spin_orbit_eV_per_atom": -0.56, "band_gap_with_spin_orbit_eV": 0.0, "states_at_fermi_level_with_spin_orbit_per_eV_per_atom": 0.6, "dimensions_of_bonding": 3, "is_polar": false, "nearest_neighbours_Å": {"Rh–Sb": 2.61, "Ca–Sb": 3.08}, "neighbours": {"Ca": "6 Sb (2 at 3.08 and 4 at 3.27 Å) and 12 Rh (8 at 3.48 and 4 at 3.60 Å)", "Rh": "3 Sb (1 at 2.61 and 2 at 2.62 Å), 6 Rh (1 at 2.76, 4 at 2.81 and 1 at 3.04 Å) and 3 Ca (2 at 3.48 and 1 at 3.60 Å)", "Sb": "6 Rh (2 at 2.61 and 4 at 2.62 Å) and 3 Ca (1 at 3.08 and 2 at 3.27 Å)"}, "lowest_mixture_of_other_formulas": [{"formula": "Ca5Rh19Sb12", "space_group": "P-62m", "share_of_atoms": 0.571, "formation_energy_eV_per_atom": -0.666, "structure_is_by_analogy": true}, {"formula": "Ca4Rh7Sb6", "space_group": "Im-3m", "share_of_atoms": 0.27, "formation_energy_eV_per_atom": -0.829, "structure_is_from": "Alexandria"}, {"formula": "Rh", "share_of_atoms": 0.159}], "energy_above_that_mixture_meV_per_atom": 40}, "structure": {"cell": {"a": 8.001, "c": 4.032}, "sites": [["Ca", "2a", 0, 0, 0], ["Rh", "8i", 0.1545, 0.5768, 0], ["Sb", "4f", 0.2721, 0.2721, 0]], "relaxed_in": "r²SCAN", "before_relaxation": {"source": "a calculated one from the Alexandria database", "space_group": "P4_2/mnm", "cell": {"a": 8.041, "c": 4.078}, "sites": [["Ca", "2a", 0, 0, 0], ["Rh", "8i", 0.1551, 0.5779, 0], ["Sb", "4f", 0.272, 0.272, 0]]}}, "notes_on_the_results": {"notes": ["No lower state came from starting with parallel or opposed spins."]}, "run_times": {"relaxation_and_ground_state": ["The learned potential PET-MAD, first guess at the structure, which DFT may not use (14 atoms): 12 s on 4 vCPUs (Intel Xeon).", "r²SCAN single point, 7 runs (14 atoms): from 13 s (160 k-points, light settings) to 26 s (350 k-points) on 4 vCPUs (AMD EPYC), summing to 2.3 min.", "r²SCAN single point, 5 runs (spin-polarised, light settings): from 10 s (14 atoms, 160 k-points) to 24 s (28 atoms, 96 k-points) on 16 vCPUs (AMD EPYC), summing to 72 s.", "r²SCAN relaxation (14 atoms, 160 k-points, 6 steps): 11 s on 16 vCPUs (AMD EPYC).", "r²SCAN single point with band energies (14 atoms, 180 k-points, bands at 108 k-points): 15 s on 16 vCPUs (AMD EPYC).", "r²SCAN single point with density of states (14 atoms, 108 k-points, 864-point k-mesh for the density of states): 15 s on 16 vCPUs (AMD EPYC).", "r²SCAN+SOC single point with density of states (14 atoms, 108 k-points, 864-point k-mesh for the density of states): 49 s on 16 vCPUs (AMD EPYC).", "Together these used 53 vCPU-minutes."]}}